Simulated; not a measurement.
{"formula": "Ba2CuO2Cl", "space_group": "R-3m", "property": "band gap under pressure", "method": {"name": "r²SCAN, from cells of slightly less and more volume with the shape and atoms relaxed, at 0 K", "program": "dft", "known_error": "In our tests of r²SCAN on nine mostly stiff crystals without moments, the gap's dE/d ln V was on average 1.0 eV from the measured one and its dE/dP 7 meV per GPa, though a soft crystal's error per GPa can be many times that."}, "notes": ["The remaining notes are on the crystal's structure and ground state.", "r²SCAN puts Cu's and Ag's filled d levels too high, so such a compound's gap is typically 0.8 to 1.5 eV too narrow, and can close."], "caution": "Some of these results are doubtful; see the notes after them.", "structure": {"cell": {"a": 4.282, "c": 28.382}, "sites": [["Ba", "6c", 0, 0, 0.2456], ["Cu", "3a", 0, 0, 0], ["O", "6c", 0, 0, 0.063], ["Cl", "3b", 0, 0, 0.5]], "relaxed_in": "r²SCAN", "starting_structure": "a measured one from the Crystallography Open Database"}, "values": {"gap_slope_with_pressure_meV_per_GPa": -6.8, "gap_slope_with_log_volume_eV": 0.32, "least_direct_gap_slope_with_log_volume_eV": 0.32, "hydrostatic_bulk_modulus_GPa": 46.8}, "ground_state": {"method": "r²SCAN", "program": "dft", "energy_above_hull_meV_per_atom": 0, "band_gap_eV": 2.59, "magnetic_order": "none"}, "notes_on_the_results": {"notes": ["With 2% less and more volume (steps of 0.02 in ln V), and the shape and atoms relaxed, the pressure changes by +0.98 and −0.89 GPa, which is a bulk modulus of 46.8 GPa. Each 1% of volume changes a by 0.29% and c by 0.42%.", "The r²SCAN gap changes by −7 meV when squeezed and by +5 meV when stretched, so dE/d ln V is 0.32 eV and dE/dP is −6.8 meV per GPa.", "The gap stays direct, so the least direct gap has nearly the same slope.", "A slope of under 1 eV in the volume is within the method's error, so even its sign is unsure."]}, "run_times": {"this_property": ["r²SCAN relaxation in a fixed cell, 5 runs (6 atoms, 338 k-points): from 11 s (1 step) to 23 s (4 steps) on 4 vCPUs (AMD EPYC), summing to 77 s.", "r²SCAN single point with band energies, 3 runs (6 atoms, bands at 36 k-points): from 7 s (81 k-points) to 8 s (64 k-points) on 4 vCPUs (AMD EPYC), summing to 23 s.", "Together these used 6.7 vCPU-minutes."]}}